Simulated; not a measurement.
{"material": "amorphous SiO₂/largely crystalline HfO₂ with an oxide layer of 75% Nb and 25% Ge", "family": "dipole layers between amorphous silica and largely crystalline hafnia", "design": {"dopant": "Ge", "codopant": "Nb", "share": 75}, "added_cations_1e14_per_cm2": {"Ge": 1.81, "Nb": 5.44}, "method": "Learned potentials made this structure. NEP89 quenched the two films, and PET-MAD relaxed them, and then, with every mass set to 25 u, melted the middle of the stack at 5000 K, held it at 3200 K for 4.5 ps, cooled it to 1400 K in 9 ps and then to 100 K, and relaxed it. r²SCAN at 500 eV (PAW, Γ point, dipole correction) then relaxed it for up to 12 steps, towards 0.12 eV/Å. Atoms tagged 0 stayed where the potentials put them, and those tagged 2 moved as one body. The undoped stacks' and crystalline oxides' values were calculated beforehand in the DFT code, with the same PAW files. A threshold shift is the vacuum step of a blank, which is the same stack with a layer of HfO₂, less this stack's.", "check_against_measurements": "This method missed its check: for six elements, differences between mean shifts were 0.32 V off, where 0.25 was allowed and predicting no change gives 0.44. That supports a large change's direction, and not its size. The other quantities are unchecked. No measured shift was compared for Ge. No measured shift was compared for Nb.", "limits": "There is no silicon channel, gate metal or fixed charge, and the layer was put at the interface by hand. The potentials have no explicit long-range electrostatics. PET-MAD's energies favour large dipoles more than r²SCAN's do, so it probably exaggerates differences between layers. The slab's free faces can set its gap. The melt's height is fixed by an assumed volume for each oxide, which the added thickness mostly repeats.", "note": "This is one small glass. Its step scatters from glass to glass by 0.6 to 1.2 V, depending on the layer, so only the mean of many is a prediction. A state's shares are as the DFT code divides it among the atoms, and another division would give other shares.", "zero_of_the_shifts": "The blank only adds HfO₂ to HfO₂, which should shift nothing, yet its vacuum step lies 0.26 ± 0.05 V from that of the stack with no layer, for an unknown cause. So the zero of these shifts is unsure by about that much, and those from the blank were mostly more negative than the measured ones. This layer's mean shift is negative from the blank and positive from the stack with no layer, so the calculation doesn't show which way it moves a threshold.", "threshold_shift_of_all_cells_V": {"mean": -0.16, "standard_error": 0.061, "cells": 126, "mean_from_the_stack_with_no_layer": 0.1}, "r2SCAN": {"vacuum_step_hafnia_less_silica_eV": -2.242, "slab_gap_eV": 3.239, "highest_filled_state_shares": {"O": 0.95, "Si": 0.0, "Hf": 0.04, "Nb": 0.01, "Ge": 0.0}, "lowest_empty_state_shares": {"O": 0.31, "Si": 0.0, "Hf": 0.02, "Nb": 0.67, "Ge": 0.01}, "threshold_shift_V": 0.741, "largest_force_left_eV_per_angstrom": 0.051, "dopants": {"Ge": {"effective_coordination_number": 3.93, "oxygen_bond_angstrom": 1.737, "share_of_its_oxygens_on_Si": 0.38, "share_of_its_oxygens_on_Hf": 0.38}, "Nb": {"effective_coordination_number": 5.24, "oxygen_bond_angstrom": 1.954, "share_of_its_oxygens_on_Si": 0.04, "share_of_its_oxygens_on_Hf": 0.8}}, "Si_O_Si_bridges": 45, "oxygens_on_one_Si": 6, "O_O_bonds": 0}, "structure_from_the_learned_potentials": {"cell_angstrom": [10.5, 10.5, 30.0], "elements": "O Si O O O O Si O O O Si O O O Si O O Si O Si O Si O O O Si O Si Si O Si Si O O O O Si O O O O O Si O O O O O Si Si Si Si O O O O O O O O Si O O Si Si Si O O Si O Si O O Hf O Hf Hf Hf Hf O Hf O Hf Hf O O Hf O Hf O Hf O Hf O O Hf O O O Hf O Hf O O O O O O O O O O Hf O O O O O O O O O O O Hf Hf Hf O Hf O O Hf O O O O Hf O Hf O Hf O O O O O Nb O Nb O O Ge O Nb O O O O Ge O O O Nb Nb O Nb O O O O O", "tags": "010100001001101001000101011101000010001111011110110101011011111010010011112211221221121212112222111112212221122121222111122212211112121112222121111111111111111111111111111", "positions_angstrom": [[2.121, 7.28, 5.415], [6.547, 9.095, 10.073], [10.264, 1.556, 8.15], [5.463, 6.316, 15.639], [2.691, 8.242, 7.904], [8.355, 8.876, 6.969], [4.831, 10.38, 6.299], [0.05, 10.174, 6.189], [6.507, 0.212, 10.149], [6.27, 8.581, 8.537], [0.687, 0.964, 6.926], [2.832, 8.787, 11.606], [1.53, 2.37, 9.927], [10.127, 7.461, 5.786], [1.543, 7.838, 11.453], [0.096, 8.623, 8.202], [5.405, 4.219, 6.565], [5.062, 5.048, 10.329], [1.073, 3.748, 7.755], [0.381, 2.865, 8.909], [3.674, 9.359, 5.72], [9.224, 3.061, 11.349], [3.021, 3.514, 5.892], [8.676, 6.703, 11.992], [0.8, 4.905, 5.431], [5.816, 6.925, 14.191], [6.697, 5.757, 13.467], [4.158, 2.13, 11.121], [0.868, 6.426, 5.999], [4.495, 3.535, 10.394], [1.425, 3.586, 6.179], [3.498, 0.993, 8.521], [4.831, 1.484, 5.824], [4.603, 10.494, 7.891], [7.093, 0.166, 12.798], [6.742, 6.724, 6.808], [9.913, 8.779, 6.74], [4.023, 2.496, 8.123], [3.713, 0.929, 10.113], [1.688, 4.443, 11.496], [5.515, 1.864, 11.918], [8.548, 4.204, 12.247], [6.857, 8.356, 7.051], [3.935, 5.797, 11.265], [1.76, 6.708, 12.59], [9.739, 3.548, 9.857], [6.548, 5.276, 10.942], [1.055, 6.288, 7.617], [2.699, 5.426, 12.289], [7.599, 5.509, 12.155], [1.317, 7.613, 8.507], [9.055, 8.267, 11.852], [0.813, 2.128, 5.776], [0.102, 8.541, 11.462], [2.126, 0.716, 7.669], [4.335, 9.938, 13.292], [2.856, 2.223, 12.125], [6.137, 9.443, 6.055], [8.133, 1.915, 11.143], [1.561, 7.135, 9.997], [4.299, 8.655, 12.312], [0.069, 2.484, 12.11], [3.052, 4.685, 13.712], [5.452, 5.758, 7.178], [6.84, 1.038, 11.505], [3.242, 7.932, 6.387], [4.287, 6.706, 6.571], [5.418, 8.545, 11.119], [4.372, 2.923, 6.58], [5.309, 5.519, 8.785], [1.515, 2.852, 11.475], [9.074, 9.014, 13.307], [3.346, 0.955, 17.046], [10.212, 7.747, 20.711], [2.598, 3.426, 22.564], [4.348, 4.841, 23.05], [4.473, 1.64, 18.582], [9.618, 3.868, 20.093], [4.348, 10.088, 23.063], [6.102, 5.953, 22.77], [6.34, 2.874, 20.615], [9.596, 3.423, 22.568], [0.848, 4.838, 23.05], [2.684, 9.019, 20.367], [0.989, 4.436, 20.889], [2.597, 0.701, 22.767], [9.209, 0.549, 19.577], [4.346, 8.714, 24.535], [8.397, 7.285, 18.224], [7.844, 3.465, 24.523], [3.84, 0.064, 15.081], [5.859, 3.196, 18.691], [9.598, 2.172, 24.152], [2.597, 8.674, 22.58], [4.344, 3.469, 24.521], [0.849, 10.086, 23.063], [5.526, 10.427, 18.958], [1.482, 2.051, 15.691], [4.547, 5.72, 18.575], [2.835, 5.508, 19.669], [2.078, 9.788, 15.677], [7.85, 4.838, 23.053], [0.847, 6.272, 24.581], [7.692, 10.082, 20.876], [4.348, 1.03, 24.58], [6.095, 3.428, 22.566], [6.095, 8.676, 22.58], [9.225, 2.341, 15.531], [4.524, 4.856, 20.959], [0.848, 1.028, 24.582], [0.85, 3.467, 24.521], [8.804, 2.691, 17.995], [2.598, 7.419, 24.159], [2.817, 3.486, 19.153], [7.853, 6.272, 24.583], [9.598, 0.695, 22.772], [6.1, 0.701, 22.769], [9.582, 6.114, 19.742], [9.824, 6.627, 16.96], [8.17, 2.116, 20.427], [0.203, 2.033, 20.182], [9.599, 5.951, 22.765], [9.596, 8.672, 22.578], [4.348, 6.274, 24.579], [5.98, 6.048, 20.058], [7.846, 10.086, 23.065], [6.098, 2.176, 24.15], [0.124, 4.124, 18.248], [2.202, 2.402, 20.617], [7.553, 4.607, 20.832], [6.437, 8.287, 18.584], [2.599, 2.177, 24.149], [4.394, 9.916, 21.061], [2.596, 5.953, 22.765], [2.074, 6.102, 17.947], [1.651, 7.184, 20.462], [5.625, 4.957, 17.041], [7.848, 1.027, 24.585], [9.599, 7.419, 24.159], [0.848, 8.714, 24.535], [6.1, 7.422, 24.161], [7.103, 5.708, 18.282], [7.843, 8.713, 24.536], [7.32, 7.453, 20.602], [4.497, 7.348, 13.306], [6.846, 3.607, 16.115], [0.029, 2.702, 16.747], [0.941, 4.397, 15.933], [7.573, 2.024, 16.662], [5.812, 1.242, 16.878], [6.673, 8.278, 14.222], [0.616, 5.564, 17.265], [9.474, 8.839, 19.237], [6.518, 9.698, 17.186], [3.863, 3.952, 16.518], [7.94, 0.399, 18.063], [3.898, 2.035, 14.595], [0.815, 9.689, 20.954], [7.671, 9.676, 14.08], [4.553, 7.585, 20.37], [5.012, 9.358, 16.134], [7.547, 0.212, 15.479], [6.067, 9.05, 20.388], [1.842, 10.39, 17.441], [7.867, 8.474, 16.684], [2.838, 3.415, 15.138], [2.599, 0.694, 19.447], [2.188, 8.875, 18.393], [8.041, 8.752, 10.666], [4.487, 2.034, 20.626], [0.202, 0.86, 17.758]]}, "structure_after_r2SCAN": {"cell_angstrom": [10.5, 10.5, 30.0], "elements": "O Si O O O O Si O O O Si O O O Si O O Si O Si O Si O O O Si O Si Si O Si Si O O O O Si O O O O O Si O O O O O Si Si Si Si O O O O O O O O Si O O Si Si Si O O Si O Si O O Hf O Hf Hf Hf Hf O Hf O Hf Hf O O Hf O Hf O Hf O Hf O O Hf O O O Hf O Hf O O O O O O O O O O Hf O O O O O O O O O O O Hf Hf Hf O Hf O O Hf O O O O Hf O Hf O Hf O O O O O Nb O Nb O O Ge O Nb O O O O Ge O O O Nb Nb O Nb O O O O O", "tags": "010100001001101001000101011101000010001111011110110101011011111010010011112211221221121212112222111112212221122121222111122212211112121112222121111111111111111111111111111", "positions_angstrom": [[2.121, 7.28, 5.415], [6.603, 9.147, 10.038], [10.264, 1.556, 8.15], [5.618, 6.512, 15.62], [2.691, 8.242, 7.904], [8.355, 8.876, 6.969], [4.831, 10.38, 6.299], [0.05, 10.174, 6.189], [6.519, 0.262, 10.114], [6.27, 8.581, 8.537], [0.687, 0.964, 6.926], [2.915, 8.794, 11.55], [1.534, 2.412, 9.941], [10.127, 7.461, 5.786], [1.613, 7.857, 11.422], [0.096, 8.623, 8.202], [5.405, 4.219, 6.565], [5.079, 5.063, 10.326], [1.073, 3.748, 7.755], [0.381, 2.865, 8.909], [3.674, 9.359, 5.72], [9.236, 3.125, 11.324], [3.021, 3.514, 5.892], [8.699, 6.79, 11.893], [0.8, 4.905, 5.431], [5.946, 7.067, 14.146], [6.788, 5.868, 13.441], [4.149, 2.146, 11.122], [0.868, 6.426, 5.999], [4.473, 3.563, 10.41], [1.425, 3.586, 6.179], [3.498, 0.993, 8.521], [4.831, 1.484, 5.824], [4.603, 10.494, 7.891], [7.178, 0.242, 12.747], [6.742, 6.724, 6.808], [9.913, 8.779, 6.74], [4.023, 2.496, 8.123], [3.706, 0.942, 10.116], [1.718, 4.458, 11.581], [5.516, 1.882, 11.903], [8.614, 4.292, 12.231], [6.857, 8.356, 7.051], [3.965, 5.852, 11.238], [1.826, 6.755, 12.589], [9.754, 3.598, 9.835], [6.568, 5.278, 10.941], [1.055, 6.288, 7.617], [2.763, 5.47, 12.285], [7.649, 5.582, 12.113], [1.317, 7.613, 8.507], [9.128, 8.344, 11.771], [0.813, 2.128, 5.776], [0.184, 8.582, 11.397], [2.126, 0.716, 7.669], [4.421, 10.016, 13.198], [2.853, 2.223, 12.142], [6.137, 9.443, 6.055], [8.103, 2.031, 11.086], [1.598, 7.117, 9.988], [4.378, 8.703, 12.26], [0.054, 2.509, 12.095], [3.258, 4.783, 13.689], [5.452, 5.758, 7.178], [6.855, 1.103, 11.461], [3.242, 7.932, 6.387], [4.287, 6.706, 6.571], [5.516, 8.564, 11.102], [4.372, 2.923, 6.58], [5.309, 5.519, 8.785], [1.517, 2.871, 11.494], [9.194, 9.102, 13.221], [3.731, 1.072, 16.99], [10.56, 8.001, 20.624], [2.97, 3.704, 22.485], [4.721, 5.119, 22.97], [4.793, 1.946, 18.48], [9.967, 4.138, 20.03], [4.72, 10.366, 22.984], [6.475, 6.231, 22.69], [6.684, 3.147, 20.532], [9.969, 3.701, 22.489], [1.22, 5.116, 22.97], [3.04, 9.298, 20.292], [1.378, 4.697, 20.803], [2.97, 0.979, 22.688], [9.555, 0.809, 19.498], [4.719, 8.992, 24.456], [8.727, 7.551, 18.13], [8.216, 3.743, 24.443], [4.087, 0.2, 14.986], [6.208, 3.485, 18.614], [9.971, 2.45, 24.072], [2.97, 8.953, 22.5], [4.717, 3.747, 24.441], [1.222, 10.364, 22.984], [5.884, 10.728, 18.884], [1.838, 2.204, 15.78], [4.86, 6.0, 18.537], [3.14, 5.732, 19.586], [2.333, 9.975, 15.638], [8.222, 5.116, 22.974], [1.22, 6.551, 24.501], [8.065, 10.358, 20.805], [4.721, 1.308, 24.501], [6.468, 3.706, 22.486], [6.468, 8.954, 22.501], [9.564, 2.508, 15.466], [4.87, 5.13, 20.889], [1.221, 1.306, 24.502], [1.223, 3.745, 24.441], [9.122, 3.021, 17.896], [2.971, 7.698, 24.08], [3.177, 3.7, 19.075], [8.226, 6.55, 24.504], [9.97, 0.973, 22.693], [6.473, 0.979, 22.69], [9.944, 6.362, 19.67], [10.12, 6.807, 16.872], [8.516, 2.392, 20.322], [0.543, 2.303, 20.13], [9.972, 6.229, 22.686], [9.969, 8.95, 22.499], [4.72, 6.552, 24.5], [6.334, 6.327, 19.991], [8.219, 10.364, 22.986], [6.471, 2.454, 24.071], [0.504, 4.355, 18.202], [2.551, 2.644, 20.555], [7.912, 4.883, 20.761], [6.767, 8.572, 18.498], [2.971, 2.455, 24.07], [4.75, 10.209, 20.982], [2.969, 6.231, 22.685], [2.391, 6.32, 17.856], [2.011, 7.444, 20.382], [5.914, 5.193, 17.013], [8.221, 1.305, 24.506], [9.972, 7.697, 24.08], [1.221, 8.992, 24.456], [6.472, 7.7, 24.082], [7.414, 5.994, 18.205], [8.216, 8.991, 24.457], [7.699, 7.729, 20.485], [4.597, 7.443, 13.297], [7.187, 3.901, 16.038], [0.325, 2.926, 16.721], [1.248, 4.569, 15.86], [7.89, 2.315, 16.566], [6.153, 1.535, 16.814], [6.811, 8.412, 14.164], [0.939, 5.777, 17.164], [9.829, 9.085, 19.148], [6.85, 9.989, 17.104], [4.234, 4.026, 16.519], [8.301, 0.693, 17.968], [4.172, 2.167, 14.518], [1.176, 9.953, 20.881], [7.832, 9.797, 14.025], [4.971, 7.893, 20.321], [5.348, 9.611, 16.069], [7.799, 0.419, 15.372], [6.42, 9.346, 20.288], [2.155, 10.634, 17.38], [8.198, 8.731, 16.594], [3.154, 3.545, 15.138], [2.941, 0.958, 19.383], [2.522, 9.126, 18.336], [8.122, 8.858, 10.592], [4.85, 2.302, 20.545], [0.512, 1.115, 17.754]]}, "run_times": ["melt and quench of 2 cells with the learned potential PET-MAD, 64 runs (171 atoms): 3,231 to 6,951 s each on 4 vCPUs (AMD EPYC).", "r²SCAN relaxation, 127 runs (171 atoms): 97 to 907 s each on 16 vCPUs (AMD EPYC, Intel Xeon).", "HSE06 single point, 4 runs (171 atoms): 388 to 1,281 s each on 16 vCPUs (AMD EPYC, Intel Xeon)."]}